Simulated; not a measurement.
{"formula": "PuNi2", "space_group": "Fd-3m", "property": "electric field gradients and quadrupole couplings", "method": {"name": "r²SCAN", "program": "our DFT code", "known_error": "In our tests on 74 crystals, none a known magnet or with a U, 83 quadrupole couplings lay typically 10% from the measured ones, but small ones can be far off, and in four salts with nearly degenerate d orbitals Fe's Mössbauer splittings were mostly 1.6 to 3 times too large."}, "notes": ["The gradients are for atoms at rest. Vzz is the tensor's principal value of largest size. A coupling is the size of eQVzz/h, for the isotope's tabulated quadrupole moment Q (Stone, IAEA, INDC(NDS)-0833, 2021).", "Spin–orbit coupling is left out, which can move the gradients at and beside Pu. In our tests it moved some heavy elements' by next to nothing, and Bi's in Bi₂Se₃ by over half.", "The gradient at Ni is less sure than the known error says. In our repeats of gradients over 0.3 × 10²¹ V/m² that passed our other checks, our DFT code's and VASP's sizes differed by over a quarter at 17 of 48 sites of Ni and 12 of 44 of Ir, against 4% of all others.", "The remaining notes are on the crystal's structure and ground state.", "A partly filled 5f shell has several states in r²SCAN, and a calculation can end in one that is up to 0.1 eV per atom above the lowest, with another gap and another ranking of the magnetic orders. In our tests, r²SCAN's volumes for metals with moments on plutonium ran from 6% too small to 10% too large.", "The ground state's moments on plutonium are the spins alone, without the orbital moments that spin–orbit coupling brings. The real moments on plutonium, and their order, may be quite different, and in many such metals they vanish.", "DFT can miss strong correlation in the 5f bands of plutonium, so the real states at the Fermi level may be quite different.", "r²SCAN can give a metal moments that are too large, or that the real one lacks, and can choose the wrong order."], "caution": "The crystal's structure or ground state is in some doubt; see the notes after the results.", "values": {"sites": {"Pu": {"Vzz_1e21_V_per_m2": null}, "Ni": {"Vzz_1e21_V_per_m2": -3.73, "asymmetry": 0.05, "Vzz_axis": "along ⟨111⟩", "isotope": "61Ni", "quadrupole_coupling_size_MHz": 14.6, "highest_NQR_line_MHz": 7.31}}}, "structure": {"origin_choice": 2, "cell": {"a": 7.092}, "sites": [["Pu", "8a", 0.125, 0.125, 0.125], ["Ni", "16d", 0.5, 0.5, 0.5]], "relaxed_in": "r²SCAN", "starting_structure": "a measured one from the Crystallography Open Database"}, "ground_state": {"method": "r²SCAN", "program": "our DFT code", "energy_above_hull_meV_per_atom": 0, "magnetic_order": "antiferromagnetic"}, "notes_on_the_results": {"notes": ["In 10²¹ V/m², Vzz comes out as −11.3 (asymmetry 0.39) at Pu. That isn't given as a value, since the f shell may be partly filled, and this calculation can't be relied on for which of its orbitals are filled.", "Among the atoms of Ni, Vzz lies along 4 different directions.", "By Löwdin's projections, Ni's d orbitals hold 8.80 electrons, and dxy + dx²−y² − (dxz + dyz)/2 − dz² is +0.04, with z along the axis of Vzz. These counts move charge from anions to cations, so they compare only between sites with like neighbours, and to about 0.03 electron. A positive imbalance makes Vzz more positive, but uneven p orbitals, which aren't counted, often outweigh it.", "The gradients are those of the magnetic state, whose order, uneven filling of the orbitals or slight distortion can give a site a gradient or an asymmetry that the structure's symmetry forbids. Where it makes a site's atoms differ, the largest is given. Vzz runs from −3.73 to −3.38 at Ni. An NQR line leaves out the hyperfine field of that order, which would split it.", "The remaining notes are on the crystal's structure and ground state.", "Learned potentials relaxed some other structures of this formula and put them higher, and DFT didn't calculate them, so one may still be lower.", "Relaxing the crystal in its magnetic order failed or led to another order, so its structure is not its own minimum.", "Spin–orbit coupling takes the ground state's density of states at the Fermi level from 0.51 to 0.80 per eV per atom. So large a change may come from a sharp peak, and is then unreliable."]}, "run_times": {"this_property": ["Our DFT code, r²SCAN single point with electric field gradients, 2 runs (12 atoms, spin-polarised): 47 s (490 k-points) and 78 s (972 k-points) on 16 vCPUs (AMD EPYC).", "Our DFT code, r²SCAN single point (12 atoms, 490 k-points, spin-polarised): 48 s on 16 vCPUs (AMD EPYC).", "Together these used 46 vCPU-minutes."]}}